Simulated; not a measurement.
{"formula": "PbTi(BO3)2", "space_group": "R-3", "property": "spin–orbit splittings at the band edges", "method": {"name": "r²SCAN with spin–orbit coupling", "program": "dft", "known_error": "In our tests on 11 semiconductors with no atom heavier than tellurium, r²SCAN's split-off energies were typically 5% under the measured ones (in Carrier and Wei, arXiv:cond-mat/0403409), while its gaps are usually too narrow, and its spin splittings have had only one test against measurement (Sakano et al., arXiv:1205.3005)."}, "notes": ["The bands, and so the gap, were made self-consistent with spin–orbit coupling, with no atom moved.", "The crystal has an inversion, which with time reversal keeps every level twofold, so no band's spins are split.", "Coordinates of k are in the reciprocal axes of the conventional cell.", "The remaining notes are on the crystal's structure and ground state.", "The gap in r²SCAN is typically 20 to 30% too narrow, by our tests."], "values": {"r²SCAN_gap_without_the_coupling_eV": 2.82, "r²SCAN_gap_with_the_coupling_eV": 2.8, "valence_top_at": "near k = (0.08, 0.06, 0.15)", "conduction_bottom_at": "zone-boundary point k = (0.5, 0, 0.5)", "valence_spin_splitting_meV": 0, "valence_spin_splitting_coefficient_α_eV_Å": 0, "conduction_spin_splitting_meV": 0, "conduction_spin_splitting_coefficient_α_eV_Å": 0}, "structure": {"cell": {"a": 4.936, "c": 16.221}, "sites": [["Pb", "3a", 0, 0, 0], ["Ti", "3b", 0, 0, 0.5], ["B", "6c", 0, 0, 0.2349], ["O", "18f", 0.0262, 0.432, 0.9039]], "relaxed_in": "r²SCAN", "starting_structure": "a calculated one, made by putting other elements into a structure from the Materials Project or the Crystallography Open Database and relaxing it with the learned potential PET-OMat"}, "ground_state": {"method": "r²SCAN", "program": "dft", "energy_above_hull_meV_per_atom": 12, "magnetic_order": "none"}, "notes_on_the_results": {"notes": ["Without the coupling, the conduction edge at the zone-boundary point k = (0, 0, 1.5) has three levels within 114 meV. With it, the second pair of levels there lies 57 meV higher than the first, and the third 133 meV higher. The closest fit to one threefold level has a split-off energy of 78 meV, with the reverse of the coupling's sign in p orbitals. That doesn't count as a value, since the fit misses one of the levels by 22 meV.", "Without the coupling, the valence edge isn't a threefold level that lies clear of the other bands, so it gets no split-off energy."]}, "run_times": {"this_property": ["r²SCAN+SOC single point with band energies (10 atoms, 98 k-points, with a search for the band edges over many further k-points): 4 s on 16 vCPUs (Intel Xeon)."]}}